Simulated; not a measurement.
{"title": "First ligand exchange, on β-Si₃N₄(0001) with 6.0 NH₂ and 6.0 NH per nm²: SiH₂I₂ binds at N–H and loses I as HI", "sort": "first ligand exchange", "process": "Steps of this sort occur in a precursor's half-cycle of atomic layer deposition. These molecules and this surface are one of many combinations that were calculated for comparison, and need not be a working process.", "equation": "N–H* + SiH₂I₂ → N–SiH₂I* + HI", "notation": "A star marks what is bound to the surface.", "surface": "β-Si₃N₄(0001) with 6.0 NH₂ and 6.0 NH per nm²", "molecules": ["SiH₂I₂, diiodosilane", "HI, hydrogen iodide"], "series": [{"series": "on several surfaces: SiH₂I₂ binds at X–H and loses I as HI", "what_changes": "the surface", "here": "β-Si₃N₄(0001) with 6.0 NH₂ and 6.0 NH per nm²"}, {"series": "on β-Si₃N₄(0001) with 6.0 NH₂ and 6.0 NH per nm²: SiH₂L₂ binds at N–H and loses L as HL", "what_changes": "the ligand L", "here": "I"}, {"series": "on β-Si₃N₄(0001) with 6.0 NH₂ and 6.0 NH per nm²: a precursor of Si binds at N–H and loses I as HI", "what_changes": "the rest of the precursor", "here": "SiH₂I₂"}, {"series": "on β-Si₃N₄(0001) with 6.0 NH₂ and 6.0 NH per nm²: SiH₂I₂ binds at N–H and loses L as HL", "what_changes": "which ligand L reacts", "here": "I"}, {"series": "on β-Si₃N₄(0001) with 6.0 NH₂ and 6.0 NH per nm²: SiH₂I₂ loses one I after another, the first as it arrives from the gas", "what_changes": "the number of ligands already lost", "here": 0}], "method": {"slab": "The slab was cut from the bulk crystal, with five atomic planes. Its lowest layers are held at the bulk's places, and their cut bonds are capped with H. Its top was annealed with the learned potential PET-MAD-S 1.6, and r²SCAN+rVV10 then chose among several forms. The cell has r²SCAN+rVV10's own lattice constants. The crystal's own narrow channels run straight through the slab, to its held back. For this record DFT relaxed all but the 60 held atoms of the slab's 159 (Si₄₅N₆₉H₄₅), in a periodic cell of 13.16 by 13.16 Å at 120° (1.50 nm²) that is 25 Å high.", "dft": "Plane-wave PAW DFT in our DFT code, with a cutoff of 510 eV (around which the plane waves fade out), the Γ point alone, Gaussian smearing of 0.01 eV and a dipole correction. Each gas is one molecule in a box, at the same cutoff. Structures were converged on r²SCAN+rVV10's own forces, to 0.03 eV/Å unless a doubt says otherwise, by our optimiser, in which a learned potential only chooses the next point. Each energy is then a single point with a search for lower electronic states, magnetic ones included. The values in HSE06-D3(BJ), rev-vdW-DF2, RPBE and ωB97M-V are such single points on r²SCAN+rVV10's structures, and not those methods' own minima or saddles. RPBE has no dispersion term, so can put a state that dispersion binds, as it does a large adsorbed molecule, far too high.", "search": "Paths were searched with the potential PET-MAD (PET-MAD-S 1.6, learned from r²SCAN without spin), with D3(BJ) added. From 16 choices of reacting atoms it relaxed 222 poses with the bonds half made, tried to climb from 35 of them to saddles, and drove the bonds from 20 other starts, and found 20 paths, repeats included. The choices were of these sorts: at an NH₂ bonded to one Si, with that group's own hydrogen; at an NH₂ bonded to one Si, with the proton brought to an NH bonded to two Si; at an NH₂ bonded to one Si, with the proton brought to an NH₂ bonded to one Si; at an NH bonded to two Si, with that group's own hydrogen; at an NH bonded to two Si, with the proton brought to an NH₂ bonded to one Si; at an NH bonded to two Si, with the proton brought to an NH bonded to two Si. A second learned potential made 160 further searches for saddles and relaxed 200 poses of the adsorbed gas. 7 of the lowest paths were then tried in DFT. The record gives one that runs downhill from the gas if there is one, and otherwise the lowest, preferring those without side reactions. Each saddle has a negative curvature in DFT, and was followed down on both sides. A lower path, or another reaction altogether, may exist. Any barrier between the gas and the path's start wasn't searched for in DFT.", "clusters": "A value “on a cluster” is the slab's in ωB97M-V, plus the named method's less ωB97M-V's on H13I2N3Si4, which is cut from each structure around the reacting atoms, with H on its 8 cut bonds. A gas is its own cluster. Those runs are our DFT code's, all-electron and scalar-relativistic, with the functionals in x2c-TZVPPall with added diffuse functions, and with no counterpoise correction. CCSD(T) is on restricted Hartree–Fock orbitals, with a frozen core and frozen natural orbitals, in x2c-TZVPPall, and MP2 adds the step to x2c-QZVPPall with diffuse functions, without extrapolating. Whatever the cluster leaves out, such as most of a molecule's binding by dispersion, stays the hybrid's. As a test of the cut, the change from r²SCAN+rVV10 to ωB97M-V in the barrier differs by 0.02 eV between cluster and slab, or 10% of that value.", "zero_point_terms": "They are harmonic, from the vibrations of 13 atoms at and around the reacting bonds, with all the others held. Each is for r²SCAN+rVV10's own states, and needn't suit a method whose value is between others.", "warnings": "The optimiser's points go through the program's interface for dynamics, which can warn of a trajectory's energy whenever the search jumps to an unrelated structure. A real change of electronic state at a given structure shows against its single point, and is then listed as a doubt."}, "known_errors": ["This sort of step missed our check against measurements. Against 4 measured apparent activation energies, of silanes with silica's OH and of water with Al–CH₃, with zero-point terms added, r²SCAN+rVV10 was off by 0.27 eV on average (31% of their mean size), and too low in 2. On the same structures the error was 0.26 eV (30%) in HSE06-D3(BJ), 0.28 eV (33%) in rev-vdW-DF2, 0.48 eV (56%) in RPBE. Of 5 differences over 0.3 eV between those cases, r²SCAN+rVV10 had the right sign in 3, and was off by 0.45 eV (55%) on average. One reference was measured in supercritical CO₂, and one is our slope through two measured rates. No barrier of a metal precursor, or on a nitride, was checked. As a rough test of energies, one molecule's ligand exchanges in r²SCAN+rVV10 released this share of a whole cycle's measured heat, which includes the film's condensation: 72% for Al₂O₃.", "In 97 random steps of this kind, searched with one potential, a second search with twice the tries found a path more than 0.1 eV lower, or one with no barrier, in 16, where barriers averaged 0.9 eV. Three slower ones hadn't ended, and neither search can find a mechanism that wasn't among its routes.", "On our structures, mostly of non-metals, VASP's single points repeated 133 of r²SCAN+rVV10's barriers to 0.008 eV on average (1% of their mean size), and 159 reaction energies to 0.012 eV (1%). A finer k-mesh moved such values by under 0.01 eV on average (under 1%), and by 0.17 eV at most.", "Energies are electronic ones, extrapolated to no smearing, with no zero-point, thermal or entropy terms and no spin–orbit coupling. They hold for this slab and coverage, and the slab's size wasn't varied for this case."], "reacting_bonds": {"site_and_mechanism": "at an NH₂ bonded to one Si, with the proton brought to an NH bonded to two Si (as the search began, since a pair that it drew together doesn't meet on the path)", "bonds_to_form": ["Si160–N134"], "bonds_to_break": ["N134–H137", "Si160–I164"], "pairs_that_the_search_drew_together": ["H137–I164", "H137–N104"]}, "outcome": "Two saddles were found on the path. The path's largest rise is from the path's end to the products apart.", "values": [{"quantity": "barrier", "definition": "The energy of saddle 1 less that of the adsorbed complex. It's the path's largest rise from a minimum to a later saddle. The path itself starts 0.07 eV above the latter, and no barrier between those two was calculated. In RPBE, another of the path's saddles or minima gives a larger value, which is the one given.", "eV": {"r²SCAN+rVV10": 0.19, "CCSD(T) on a cluster": 0.23, "HSE06-D3(BJ)": 0.23, "rev-vdW-DF2": 0.18, "RPBE": 0.1, "ωB97M-V": 0.24}, "agreement": "The slab's 4 methods with dispersion span 0.06 eV, or 32% of r²SCAN+rVV10's value.", "zero_point_term_to_add_eV": {"r²SCAN+rVV10": 0.01}}, {"quantity": "saddle's energy from the gas", "definition": "The energy of saddle 1 less that of the reactants apart. It's negative where the saddle lies below the gas's level. In RPBE, another of the path's saddles or minima gives a larger value, which is the one given.", "eV": {"r²SCAN+rVV10": -0.46, "CCSD(T) on a cluster": -0.42, "HSE06-D3(BJ)": -0.67, "rev-vdW-DF2": -0.36, "RPBE": 0.59, "ωB97M-V": -0.45}, "agreement": "The slab's 4 methods with dispersion agree on the sign, and span 0.31 eV, or 67% of r²SCAN+rVV10's value. RPBE, without dispersion, has the opposite sign to r²SCAN+rVV10.", "zero_point_term_to_add_eV": {"r²SCAN+rVV10": 0.08}}, {"quantity": "reverse barrier", "definition": "The energy of saddle 1 less that of the path's end. It's the largest such rise on the way back from the path's end. In RPBE, another of the path's saddles or minima gives a larger value, which is the one given.", "eV": {"r²SCAN+rVV10": 0.56, "CCSD(T) on a cluster": 0.57, "HSE06-D3(BJ)": 0.61, "rev-vdW-DF2": 0.48, "RPBE": 0.3, "ωB97M-V": 0.62}, "agreement": "The slab's 4 methods with dispersion span 0.14 eV, or 25% of r²SCAN+rVV10's value.", "zero_point_term_to_add_eV": {"r²SCAN+rVV10": 0.01}}, {"quantity": "largest rise", "definition": "Each method's own largest rise from one state to a later one, between the reactants and the products, among the states that it calculated. In r²SCAN+rVV10 it's from the path's end to the products apart.", "eV": {"CCSD(T) on a cluster": 0.74, "HSE06-D3(BJ)": 1.01, "rev-vdW-DF2": 0.69, "RPBE": 0.59, "ωB97M-V": 0.84}, "zero_point_term_to_add_eV": {"r²SCAN+rVV10": -0.2}}, {"quantity": "adsorption energy", "definition": "The energy of the adsorbed complex less that of the reactants apart. It's negative where the gas binds. In that state N134–Si160 formed already, though none of the step's bonds has parted. Only places near the reacting sites were searched.", "eV": {"r²SCAN+rVV10": -0.64, "CCSD(T) on a cluster": -0.65, "HSE06-D3(BJ)": -0.9, "rev-vdW-DF2": -0.53, "RPBE": 0.53, "ωB97M-V": -0.69}, "agreement": "The slab's 4 methods with dispersion agree on the sign, and span 0.37 eV, or 58% of r²SCAN+rVV10's value. RPBE, without dispersion, has the opposite sign to r²SCAN+rVV10.", "zero_point_term_to_add_eV": {"r²SCAN+rVV10": 0.07}}, {"quantity": "reaction energy", "definition": "The energy of the products apart less that of the reactants apart. It's negative where the step releases energy. The surface after was relaxed from this path's end, and may not be in its lowest form.", "eV": {"r²SCAN+rVV10": -0.16, "CCSD(T) on a cluster": -0.26, "HSE06-D3(BJ)": -0.28, "rev-vdW-DF2": -0.15, "RPBE": 0.34, "ωB97M-V": -0.23}, "agreement": "The slab's 4 methods with dispersion agree on the sign, and span 0.13 eV, or 81% of r²SCAN+rVV10's value. RPBE, without dispersion, has the opposite sign to r²SCAN+rVV10.", "zero_point_term_to_add_eV": {"r²SCAN+rVV10": -0.14}}, {"quantity": "reaction energy before anything leaves", "definition": "The energy of the path's end less that of the reactants apart. At the path's end the acid is a salt, with its proton on N104, 3.9 Å from the halide.", "eV": {"r²SCAN+rVV10": -1.02, "CCSD(T) on a cluster": -0.99, "HSE06-D3(BJ)": -1.29, "rev-vdW-DF2": -0.84, "RPBE": 0.28, "ωB97M-V": -1.07}, "agreement": "The slab's 4 methods with dispersion agree on the sign, and span 0.45 eV, or 44% of r²SCAN+rVV10's value. RPBE, without dispersion, has the opposite sign to r²SCAN+rVV10.", "zero_point_term_to_add_eV": {"r²SCAN+rVV10": 0.06}}, {"quantity": "desorption energy of what leaves", "definition": "The energy of the products apart less that of the path's end. It includes the surface's relaxation afterwards, and no barrier to it was searched for. At the path's end the acid is a salt, with its proton on N104, 3.9 Å from the halide.", "eV": {"CCSD(T) on a cluster": 0.74, "HSE06-D3(BJ)": 1.01, "rev-vdW-DF2": 0.69, "RPBE": 0.06, "ωB97M-V": 0.84}, "zero_point_term_to_add_eV": {"r²SCAN+rVV10": -0.2}}], "rate_constants": {"about": "log₁₀ of rates in s⁻¹ over one saddle at one site, by harmonic transition-state theory. Each takes its method's energies, and r²SCAN+rVV10's quantum vibrations of the atoms that the zero-point terms cover, with those under 50 cm⁻¹ raised to that. The spread is that of the methods with dispersion. It isn't the whole error, since tunnelling, other paths, anharmonic motion and the other atoms' entropy are left out. None is given where a barrier is too low for the theory, or from a molecule that the method binds by under 3kT. They haven't been checked against measurements, and aren't rates of growth or etching.", "tables": [{"of": "From the gas over saddle 1. It's for a free site and an ideal gas at 1 Torr, and holds while adsorbed molecules mostly desorb again. None is given where they would mostly fill the site. In RPBE another saddle or minimum gives a larger rise, so there the step is probably slower. The products lie above this saddle, so the whole step can be far slower.", "rates": [{"celsius": 100, "log10_per_second": {"r²SCAN+rVV10": 4.0, "CCSD(T) on a cluster": 3.5, "HSE06-D3(BJ)": null, "rev-vdW-DF2": 2.6, "RPBE": -9.6, "ωB97M-V": 3.9}}, {"celsius": 200, "log10_per_second": {"r²SCAN+rVV10": 3.0, "CCSD(T) on a cluster": 2.6, "HSE06-D3(BJ)": null, "rev-vdW-DF2": 1.9, "RPBE": -7.7, "ωB97M-V": 2.9}}, {"celsius": 300, "log10_per_second": {"r²SCAN+rVV10": 2.4, "CCSD(T) on a cluster": 2.0, "HSE06-D3(BJ)": 4.2, "rev-vdW-DF2": 1.5, "RPBE": -6.5, "ωB97M-V": 2.3}, "spread_in_decades": 2.7}, {"celsius": 400, "log10_per_second": {"r²SCAN+rVV10": 1.9, "CCSD(T) on a cluster": 1.6, "HSE06-D3(BJ)": 3.5, "rev-vdW-DF2": 1.2, "RPBE": -5.6, "ωB97M-V": 1.9}, "spread_in_decades": 2.3}]}, {"of": "From the adsorbed complex over saddle 1. The molecule can desorb instead, so this doesn't rank gases by how readily they react. In RPBE another saddle or minimum gives a larger rise, so there the step is probably slower. The products lie above this saddle, so the whole step can be far slower.", "rates": [{"celsius": 100, "log10_per_second": {"r²SCAN+rVV10": 9.6, "CCSD(T) on a cluster": 9.1, "HSE06-D3(BJ)": 9.1, "rev-vdW-DF2": 9.8, "RPBE": null, "ωB97M-V": 8.9}, "spread_in_decades": 0.9}, {"celsius": 200, "log10_per_second": {"r²SCAN+rVV10": 10.2, "CCSD(T) on a cluster": 9.8, "HSE06-D3(BJ)": 9.8, "rev-vdW-DF2": 10.3, "RPBE": null, "ωB97M-V": 9.6}, "spread_in_decades": 0.7}, {"celsius": 300, "log10_per_second": {"r²SCAN+rVV10": 10.5, "CCSD(T) on a cluster": 10.2, "HSE06-D3(BJ)": 10.2, "rev-vdW-DF2": 10.6, "RPBE": null, "ωB97M-V": 10.1}, "spread_in_decades": 0.5}, {"celsius": 400, "log10_per_second": {"r²SCAN+rVV10": 10.8, "CCSD(T) on a cluster": 10.5, "HSE06-D3(BJ)": 10.5, "rev-vdW-DF2": 10.9, "RPBE": null, "ωB97M-V": 10.4}, "spread_in_decades": 0.5}]}, {"of": "Backwards from the path's end over saddle 1. The molecule can desorb instead, so this doesn't rank gases by how readily they react. In RPBE another saddle or minimum gives a larger rise, so there the step is probably slower.", "rates": [{"celsius": 100, "log10_per_second": {"r²SCAN+rVV10": 4.3, "CCSD(T) on a cluster": 4.2, "HSE06-D3(BJ)": 3.6, "rev-vdW-DF2": 5.4, "RPBE": null, "ωB97M-V": 3.5}, "spread_in_decades": 1.9}, {"celsius": 200, "log10_per_second": {"r²SCAN+rVV10": 6.0, "CCSD(T) on a cluster": 5.9, "HSE06-D3(BJ)": 5.4, "rev-vdW-DF2": 6.8, "RPBE": null, "ωB97M-V": 5.4}, "spread_in_decades": 1.4}, {"celsius": 300, "log10_per_second": {"r²SCAN+rVV10": 7.1, "CCSD(T) on a cluster": 7.0, "HSE06-D3(BJ)": 6.6, "rev-vdW-DF2": 7.8, "RPBE": null, "ωB97M-V": 6.6}, "spread_in_decades": 1.2}, {"celsius": 400, "log10_per_second": {"r²SCAN+rVV10": 7.9, "CCSD(T) on a cluster": 7.8, "HSE06-D3(BJ)": 7.5, "rev-vdW-DF2": 8.5, "RPBE": null, "ωB97M-V": 7.4}, "spread_in_decades": 1.1}]}]}, "notes": ["A separate search over sites and conformers found no product of this equation alone that lies more than 0.05 eV below this path's."], "states": {"about": "All of these are r²SCAN+rVV10's, unless a key names another method. An atom's number is its place in the cell, and a bonded neighbour is any atom within about 1.3 times the sum of the covalent radii, which at a saddle can be a mere contact. Energies count from the surface before the step, with any arriving gas far away. An imaginary wavenumber is from DFT's curvature along a direction that the optimiser's model gave, so its size is a lower limit. Stiff vibrations are the harmonic ones above 1300 cm⁻¹, of the atoms around the reacting bonds alone. A slab's gap and edges are those of the whole thin slab at its k-points, surface states and underside included, so they aren't the material's own. Where a molecule has no bound empty level, its LUMO is a state of its box. The dipole is the whole cell's, and is positive where its positive end is on top.", "in_order": [{"state": "the surface before the step", "is": "a minimum", "lengths_Å": {"N134–H137": 1.01, "H137–N104": 3.8}, "stiff_vibrations_per_cm": [1537, 3419, 3521, 3624], "bonded_neighbours_Å": {"N104": "H128 1.02, Si68 1.71, Si91 1.71", "N134": "H140 1.01, H137 1.01, Si86 1.73", "H137": "N134 1.01"}, "bader_charges_e": {"N104": -2.03, "N134": -1.57, "H137": 0.36}, "gap_eV": {"r²SCAN+rVV10": 3.73, "HSE06-D3(BJ)": 4.21}, "band_edges_from_the_vacuum_eV": {"r²SCAN+rVV10": {"highest_filled": -4.25, "lowest_empty": -0.52}, "HSE06-D3(BJ)": {"highest_filled": -4.84, "lowest_empty": -0.63}}, "dipole_e_Å": 0.76}, {"state": "the arriving gas", "is": "a molecule of SiH₂I₂", "lengths_Å": {"Si160–I164": 2.44}, "stiff_vibrations_per_cm": [2246, 2263], "bonded_neighbours_Å": {"Si160": "H161 1.48, H162 1.48, I164 2.44, I163 2.44", "I164": "Si160 2.44"}, "bader_charges_e": {"Si160": 2.51, "I164": -0.59}, "homo_lumo_gap_eV": {"r²SCAN+rVV10": 4.9, "HSE06-D3(BJ)": 5.47}}, {"state": "the adsorbed complex", "is": "a minimum off the path, the lowest that was found with the gas whole, which may lie at another site", "energy_eV": -0.64, "lengths_Å": {"Si160–I164": 2.72, "Si160–N134": 2.03, "Si160–H140": 2.41}, "stiff_vibrations_per_cm": [1497, 2219, 2295, 3142, 3323, 3456], "bonded_neighbours_Å": {"N134": "H137 1.02, H140 1.04, Si86 1.83, Si160 2.03", "H140": "N134 1.04", "Si160": "H161 1.47, H162 1.48, N134 2.03, I163 2.49, I164 2.72", "I164": "Si160 2.72"}, "bader_charges_e": {"N134": -1.64, "H140": 0.44, "Si160": 2.54, "I164": -0.63, "sum over the atoms from the gas": -0.03}, "gap_eV": {"r²SCAN+rVV10": 3.44, "HSE06-D3(BJ)": 4.27}, "dipole_e_Å": -0.33}, {"state": "the path's start", "is": "a minimum", "energy_eV": -0.57, "lengths_Å": {"Si160–N134": 2.05, "N134–H137": 1.03, "Si160–I164": 2.51, "H137–I164": 3.94, "H137–N104": 1.88}}, {"state": "saddle 1", "is": "a saddle", "energy_eV": -0.46, "lengths_Å": {"Si160–N134": 1.97, "N134–H137": 1.03, "Si160–I164": 2.63, "H137–I164": 3.83, "H137–N104": 2.09}, "angles_deg": {"H137–N134–Si160": 110, "I164–Si160–N134": 86}, "imaginary_wavenumber_per_cm": 15, "stiff_vibrations_per_cm": [1572, 2219, 2233, 3303, 3354, 3439], "bonded_neighbours_Å": {"N104": "H128 1.02, Si68 1.71, Si91 1.72", "N134": "H140 1.02, H137 1.03, Si86 1.82, Si160 1.97", "H137": "N134 1.03", "Si160": "H162 1.48, H161 1.48, N134 1.97, I163 2.62, I164 2.63", "I164": "Si160 2.63"}, "bader_charges_e": {"N104": -2.02, "N134": -1.67, "H137": 0.44, "Si160": 2.49, "I164": -0.55}, "gap_eV": {"r²SCAN+rVV10": 3.03, "HSE06-D3(BJ)": 3.86}, "dipole_e_Å": -0.47}, {"state": "intermediate 1", "is": "a minimum", "energy_eV": -0.78, "lengths_Å": {"Si160–N134": 1.81, "N134–H137": 1.06, "Si160–I164": 3.61, "H137–I164": 3.5, "H137–N104": 1.83}, "stiff_vibrations_per_cm": [1574, 2284, 2304, 2826, 3054, 3396], "bonded_neighbours_Å": {"N104": "H128 1.02, Si68 1.73, Si91 1.74", "N134": "H140 1.04, H137 1.06, Si160 1.81, Si86 1.84", "H137": "N134 1.06", "Si160": "H162 1.47, H161 1.47, N134 1.81, I163 2.43", "I164": "none"}, "bader_charges_e": {"N104": -1.98, "N134": -1.81, "H137": 0.48, "Si160": 2.76, "I164": -0.74}, "gap_eV": {"r²SCAN+rVV10": 3.49, "HSE06-D3(BJ)": 4.17}, "dipole_e_Å": -0.24}, {"state": "saddle 2", "is": "a saddle", "energy_eV": -0.69, "lengths_Å": {"Si160–N134": 1.78, "N134–H137": 1.24, "Si160–I164": 3.57, "H137–I164": 3.72, "H137–N104": 1.39}, "angles_deg": {"H137–N134–Si160": 118, "I164–Si160–N134": 73}, "imaginary_wavenumber_per_cm": 915, "stiff_vibrations_per_cm": [1520, 1624, 2288, 2301, 3172, 3206], "bonded_neighbours_Å": {"N104": "H128 1.03, Si68 1.77, Si91 1.78", "N134": "H140 1.04, H137 1.24, Si160 1.78, Si86 1.81", "H137": "N134 1.24", "Si160": "H162 1.47, H161 1.47, N134 1.78, I163 2.45", "I164": "none"}, "bader_charges_e": {"N104": -1.93, "N134": -1.9, "H137": 0.5, "Si160": 2.76, "I164": -0.75}, "gap_eV": {"r²SCAN+rVV10": 3.54, "HSE06-D3(BJ)": 4.14}, "dipole_e_Å": -0.48}, {"state": "the path's end", "is": "a minimum", "energy_eV": -1.02, "lengths_Å": {"Si160–N134": 1.72, "N134–H137": 1.86, "Si160–I164": 3.67, "H137–I164": 3.91, "H137–N104": 1.05}, "stiff_vibrations_per_cm": [1599, 2257, 2280, 2979, 3037, 3218], "bonded_neighbours_Å": {"N104": "H128 1.04, H137 1.05, Si68 1.82, Si91 1.83", "N134": "H140 1.03, Si160 1.72, Si86 1.74", "H137": "N104 1.05", "Si160": "H162 1.47, H161 1.48, N134 1.72, I163 2.48", "I164": "none"}, "bader_charges_e": {"N104": -1.8, "N134": -2.02, "H137": 0.47, "Si160": 2.78, "I164": -0.75}, "gap_eV": {"r²SCAN+rVV10": 3.89, "HSE06-D3(BJ)": 4.28}, "dipole_e_Å": -0.72}, {"state": "the surface after the step", "is": "a minimum", "lengths_Å": {"Si160–N134": 1.68}, "stiff_vibrations_per_cm": [2224, 2239, 3249, 3337], "bonded_neighbours_Å": {"N104": "H128 1.02, Si68 1.72, Si91 1.72", "N134": "H140 1.03, Si160 1.68, Si86 1.74", "Si160": "H161 1.48, H162 1.48, N134 1.68, I163 2.50"}, "bader_charges_e": {"N104": -2.02, "N134": -2.06, "Si160": 2.8}, "gap_eV": {"r²SCAN+rVV10": 3.86, "HSE06-D3(BJ)": 4.51}, "band_edges_from_the_vacuum_eV": {"r²SCAN+rVV10": {"highest_filled": -4.8, "lowest_empty": -0.94}, "HSE06-D3(BJ)": {"highest_filled": -5.39, "lowest_empty": -0.88}}, "dipole_e_Å": 0.3}, {"state": "the leaving gas", "is": "a molecule of HI", "lengths_Å": {"H137–I164": 1.61}, "stiff_vibrations_per_cm": [2320], "bonded_neighbours_Å": {"H137": "I164 1.61", "I164": "H137 1.61"}, "bader_charges_e": {"H137": -0.06, "I164": 0.06}, "homo_lumo_gap_eV": {"r²SCAN+rVV10": 5.62, "HSE06-D3(BJ)": 6.2}}]}, "structures": {"about": "Positions in Å of the reacting groups and the atoms that hold them, with the vacuum along +z. The slab is periodic in its plane, so two bonded atoms may be printed a cell apart. The minima and saddles are r²SCAN+rVV10's.", "the path's start": "Si68 2.68 7.39 11.55; Si86 1.54 9.85 12.98; Si91 1.14 5.15 13.02; N104 2.19 6.52 12.94; H128 2.99 6.38 13.57; N134 1.96 8.88 14.43; H137 1.79 7.90 14.15; H140 2.96 8.93 14.60; Si160 0.99 9.14 16.22; H161 0.16 10.17 15.58; H162 0.75 7.68 16.18; I163 -0.49 9.34 18.39; I164 3.14 9.94 17.24", "saddle 1": "Si68 2.68 7.39 11.55; Si86 1.53 9.85 12.97; Si91 1.14 5.16 13.02; N104 2.18 6.52 12.94; H128 2.96 6.41 13.59; N134 1.93 8.87 14.45; H137 1.48 7.95 14.29; H140 2.92 8.64 14.47; Si160 1.39 9.58 16.20; H161 0.26 10.23 15.50; H162 0.92 8.32 16.82; I163 1.01 11.38 18.06; I164 3.94 9.48 16.80", "saddle 2": "Si68 2.69 7.41 11.53; Si86 1.54 9.85 12.97; Si91 1.13 5.17 13.03; N104 2.19 6.59 13.02; H128 3.04 6.35 13.55; N134 1.96 8.78 14.37; H137 1.86 7.66 13.83; H140 2.97 8.74 14.56; Si160 1.23 8.99 15.98; H161 -0.15 9.46 15.76; H162 1.25 7.75 16.75; I163 2.18 10.85 17.27; I164 4.49 7.61 16.46", "the path's end": "Si68 2.70 7.43 11.51; Si86 1.53 9.85 13.03; Si91 1.09 5.08 13.02; N104 2.19 6.55 13.02; H128 3.04 6.30 13.56; N134 1.88 8.93 14.47; H137 1.75 7.28 13.63; H140 2.87 8.66 14.64; Si160 1.19 9.21 16.02; H161 -0.19 9.71 15.82; H162 1.20 8.02 16.88; I163 2.20 11.06 17.33; I164 4.48 7.63 16.41"}, "run_times": ["search for the step's paths with the learned potential PET-MAD and D3(BJ) (164 atoms): 7,502 s on 16 vCPUs (Intel Xeon).", "first guesses at the step's saddles with the learned potential PET-MAD and D3(BJ) (164 atoms): 593 s on 16 vCPUs (Intel Xeon).", "searches for saddles and their ends with a learned potential, and not DFT, 3 runs (164 atoms): 32 to 500 s each on one shared H100.", "turning groups about their bonds, with no energies: 3 s on 4 vCPUs (AMD EPYC).", "relaxations with a learned potential, and not DFT, 2 runs (162 to 164 atoms): 32 to 58 s each on one shared H100.", "checks of the proposed structures with the learned potential PET-MAD and D3(BJ), 2 runs (164 atoms): 41 to 457 s each on 8 vCPUs (AMD EPYC, Intel Xeon).", "r²SCAN+rVV10 relaxation in our DFT code, with the learned potential PET-MAD choosing the steps, 10 runs (159 to 164 atoms): 33 to 118 s each on 16 vCPUs (AMD EPYC).", "r²SCAN+rVV10 single point in our DFT code, with a search for lower electronic states, 15 runs (159 to 164 atoms): 46 to 77 s each on 16 vCPUs (AMD EPYC).", "r²SCAN+rVV10 relaxation of a molecule in our DFT code, with the learned potential PET-MAD choosing the steps, 2 runs (2 to 5 atoms): 14 to 16 s each on 8 vCPUs (AMD EPYC).", "r²SCAN+rVV10 single point of a molecule in our DFT code, with a search for lower electronic states, 2 runs (2 to 5 atoms): 14 to 17 s each on 8 vCPUs (AMD EPYC).", "r²SCAN+rVV10 search for saddles and their ends in our DFT code, with the learned potential PET-MAD choosing the steps, 2 runs (164 atoms): 263 to 1,925 s each on 16 vCPUs (AMD EPYC).", "search for the lowest product with the learned potential PET-MAD and D3(BJ) (164 atoms): 591 s on 16 vCPUs (AMD EPYC).", "rev-vdW-DF2 single point of a molecule in our DFT code, with a search for lower electronic states, 2 runs (2 to 5 atoms): 15 to 22 s each on 8 vCPUs (AMD EPYC).", "RPBE single point of a molecule in our DFT code, with a search for lower electronic states, 2 runs (2 to 5 atoms): 9 to 13 s each on 8 vCPUs (AMD EPYC).", "HSE06-D3(BJ) single point of a molecule in our DFT code, with a search for lower electronic states, 2 runs (2 to 5 atoms): 20 to 25 s each on 8 vCPUs (AMD EPYC).", "ωB97M-V single point of a molecule in our DFT code, with a search for lower electronic states, 2 runs (2 to 5 atoms): 46 to 81 s each on 8 vCPUs (AMD EPYC).", "rev-vdW-DF2 single point in our DFT code, with a search for lower electronic states (159 atoms): 39 s on 16 vCPUs (AMD EPYC).", "RPBE single point in our DFT code, with a search for lower electronic states (159 atoms): 32 s on 16 vCPUs (Intel Xeon).", "HSE06-D3(BJ) single point in our DFT code, with a search for lower electronic states (159 atoms): 13 s on one H200.", "ωB97M-V single point in our DFT code, with a search for lower electronic states (159 atoms): 23 s on one H200.", "rev-vdW-DF2 single points on 6 structures in our DFT code, with a search for lower electronic states (164 atoms): 303 s on 16 vCPUs (AMD EPYC).", "RPBE single points on 6 structures in our DFT code, with a search for lower electronic states (164 atoms): 160 s on 16 vCPUs (AMD EPYC).", "HSE06-D3(BJ) single points on 6 structures in our DFT code, with a search for lower electronic states (164 atoms): 74 s on one H200.", "ωB97M-V single points on 6 structures in our DFT code, with a search for lower electronic states (164 atoms): 144 s on one H200.", "r²SCAN+rVV10 force constants by finite differences in our DFT code, 7 runs (159 to 164 atoms): 378 to 809 s each on 16 vCPUs (AMD EPYC).", "r²SCAN+rVV10 force constants by finite differences in our DFT code, 2 runs (2 to 5 atoms): 31 to 90 s each on 8 vCPUs (AMD EPYC).", "single points of a molecule or a capped cluster in HSE06-D3(BJ), ωB97M-V, r²SCAN+rVV10, in a triple-zeta basis, in our DFT code, 9 runs (2 to 22 atoms): 7 to 48 s each on 8 vCPUs (AMD EPYC).", "CCSD(T) of a molecule or a capped cluster in a triple-zeta basis, with MP2 in a quadruple-zeta one, in our DFT code, 2 runs (17 to 20 atoms): 73 to 131 s each on 16 vCPUs (AMD EPYC, Intel Xeon).", "CCSD(T) of a molecule or a capped cluster in a triple-zeta basis, with MP2 in a quadruple-zeta one, in our DFT code, 2 runs (2 to 5 atoms): 6 to 28 s each on 8 vCPUs (AMD EPYC).", "CCSD(T) of a molecule or a capped cluster in a triple-zeta basis, with MP2 in a quadruple-zeta one, in our DFT code, 5 runs (22 atoms): 82 to 100 s each on 32 vCPUs (AMD EPYC)."]}